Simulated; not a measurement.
{"formula": "BaMg2IrIn", "space_group": "P4/mmm", "property": "optical response and colour of a metal", "method": {"name": "r²SCAN", "program": "dft", "known_error": "In our tests on 21 metals, its reflectance near 633 nm missed the measured one by 4 percentage points in the median, but by 19 to 28 in copper, TiN and AuAl₂, and in an earlier test by 38 in VN."}, "notes": ["The spectrum is that of independent particles, without local fields or spin–orbit coupling. The free electrons' damping isn't calculated, but taken as 0.1 eV. The transitions between bands are smeared by 0.1 eV, and their lifetimes, which would smooth peaks and dips, are left out.", "A reflectance is a flat surface's at normal incidence, and the colour is that of its mirror reflection in daylight. They and ε are means over polarisations. The film is free-standing and has that mean ε, and the sunlight is AM1.5G. The sphere is far smaller than the wavelength, and a value for a range is a mean over photon energy.", "These are the figures of the magnetic order that is given, and can change much with that order. The plasma energy and colour can be far off if the moments are false.", "The lowest plasmon is taken as the first energy at which ε₁ rises through zero with an ε₂ under 2, or under 5 if that zero is sharp. The strongest peak of energy loss can lie far higher. Over 8 eV ε₁ often grazes zero, so the plasmon can be many eV wide, and another zero could have counted. Its energy hasn't been tested against measurement."], "caution": "The crystal's structure or ground state is in some doubt; see the notes after the results.", "values": {"unscreened_plasma_energy_of_free_electrons_eV": 3.05, "polarisation_of_plasmon_and_onset": "none, as they are those of the mean ε", "lowest_plasmon_eV": 10.23, "interband_onset_eV": null, "reflectance_percent": {"450 nm": 48, "550 nm": 44, "633 nm": 39, "650 nm": 39}, "permittivity_at_633_nm": {"ε1": 13, "ε2": 11}, "interband_ε2": {"0.5 eV": 7.2, "0.75 eV": 7.4, "1 eV": 6.5, "1.25 eV": 7.1, "1.5 eV": 6.8, "2 eV": 11, "3 eV": 14, "5 eV": 5.0}, "colour_CIELAB": {"L*": 72, "a*": -3, "b*": -5, "C*": 6}, "sunlight_absorbed_by_an_opaque_piece_percent": 59, "daylight_through_a_10_nm_film_percent": 28, "width_of_hyperbolic_range_eV": 0.0, "absorption_of_a_small_sphere_in_water_um2_per_um3": {"400 to 700 nm": 12, "700 to 1350 nm": 6.3}, "mean_interband_ε2_from_800_to_2500_nm": 7.2}, "structure": {"cell": {"a": 5.124, "c": 5.176}, "sites": [["Ba", "1a", 0, 0, 0], ["Mg", "2e", 0, 0.5, 0.5], ["Ir", "1d", 0.5, 0.5, 0.5], ["In", "1c", 0.5, 0.5, 0]], "relaxed_in": "r²SCAN", "starting_structure": "a calculated one from the Alexandria database"}, "ground_state": {"method": "r²SCAN", "program": "dft", "energy_above_hull_meV_per_atom": 50, "magnetic_order": "ferromagnetic"}, "notes_on_the_results": {"notes": ["The free electrons' plasma energy is 3.05 eV (3.0 across c and 3.1 along c). The mean ε₁ first rises through zero at 0.81 eV, but with an ε₂ of 9.0 that is too damped to count as a plasmon. The lowest zero that is sharp, or has little loss, is the plasmon at 10.23 eV.", "Up to 8 eV, the mean ε₂ of the transitions between bands has a local peak of 18 at 2.6 eV. It is already over 1 at 0.3 eV, the lowest energy that is looked at, so no onset is given. A clear window, in which it stays under 1 just above the plasmon, is looked for only where the plasmon lies under 5 eV.", "At 633 nm, depending on the polarisation, it reflects 38% across c and 42% along c, a contrast of 3 points by the unrounded values.", "Between 0.5 and 5 eV, a small sphere of it in water absorbs with its most prominent peak at 1.04 eV, where its cross-section for each volume is 11 μm² per μm³ and ε is −0.24 + 5.7i for the polarisation that absorbs most. By 5 eV that cross-section has risen further, to 91. The sphere's plasmon needs ε₁ near −3.5 and a small ε₂.", "From 3.21 eV to 3.64 eV, ε₁ is negative for one polarisation and positive for another, and that is the widest of several such stretches. But to count as hyperbolic it has to be larger in size than ε₂ in both, and no such range is 0.05 eV wide. Within that stretch it comes nearest at 3.40 eV, where ε is 1.1 + 9.0i across c and −5.0 + 15i along c.", "The remaining notes are on the crystal's structure and ground state.", "DFT often gives a metal weak moments that the real one lacks, so this one's may not be real."]}, "run_times": {"this_property": ["r²SCAN single point with independent-particle optics (5 atoms, 640 k-points, 320-point k-mesh for the optics, 79 bands, k·p interpolation between the k-points, spin-polarised): 2.8 min on 4 vCPUs (Intel Xeon)."]}}